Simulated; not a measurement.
{"formula": "Cs3Tb2DyS6", "space_group": "C2/m", "property": "point defect", "of": {"defect": "Dy vacancy"}, "method": {"name": "HSE06 supercell at one k-point, with the atoms held where r²SCAN+rVV10 left them after a search in PBEsol, and corrected for its size", "program": "VASP 6.6.1, with our DFT code for the band gap and the permittivities, and pydefect 0.10.1 for the correction", "known_error": "This sort of defect wasn't checked systematically, but donors' levels deeper than 0.1 eV were 0.3 eV from measured ones on average, and anion vacancies' 0.5 eV; it binds localised holes less deeply than our study in r²SCAN, by up to 2 eV in the widest gaps."}, "notes": ["Charges from +3 to −3 were calculated, in a supercell of 48 atoms whose images lie 11.7 Å apart. There, at one mean-value k-point, away from Γ, VASP relaxed 48 defect structures with PBEsol, and then, with r²SCAN+rVV10, the best at each charge that the defect held. A relaxation stops, often at its first step in the second functional, once it is predicted to gain under 4 meV more in the first or 8 meV in the second, and that gain is counted. One that runs out of steps may have up to 50 meV left. The size correction (after Kumagai and Oba) uses a static permittivity of 8.8 to 13.4 by axis.", "The remaining notes are on the crystal's structure and ground state.", "Tb and Dy are calculated as trivalent, with their 4f electrons held in the core, so those moments and levels are left out. Their PAW files are pslibrary's, regenerated with an added f projector that was set by agreement with VASP.", "The gap in r²SCAN+rVV10 is usually too narrow, but the 4f levels that are left out, above all Pr's and Tb's, can really lie inside a wide gap, and make the real one narrower still."], "caution": "Some of these results are doubtful; see the notes after them.", "structure": {"cell": {"a": 7.043, "b": 12.2, "c": 8.36, "beta": 106.31}, "sites": [["Cs", "2a", 0, 0, 0], ["Cs", "4g", 0, 0.3331, 0], ["Tb", "4h", 0, 0.1666, 0.5], ["Dy", "2d", 0, 0.5, 0.5], ["S", "4i", 0.2291, 0, 0.6835], ["S", "8j", 0.2271, 0.334, 0.6833]], "relaxed_in": "r²SCAN+rVV10", "starting_structure": "a calculated one from the Alexandria database"}, "values": {"stable_charges": null, "transition_levels": null}, "ground_state": {"method": "r²SCAN+rVV10", "program": "our DFT code", "energy_above_hull_meV_per_atom": 3, "magnetic_order_without_4f_moments": "none"}, "notes_on_the_results": {"notes": ["VASP then ran HSE06 on eight of the defect's structures and on the perfect cell, with the atoms held. Those are the states that were stable in r²SCAN or might become so, and the hybrid hasn't tested any other charge. The valence-band top is the perfect cell's highest level, moved by r²SCAN's step from its k-point to the true top, and the gap of 3.0 eV is HSE06's by our DFT code. The 4f electrons of Tb and Dy are held in the core, so any band edge, level or trapping that they would bring is left out.", "Its levels in HSE06 aren't settled, since not every run finished soundly.", "Counting from the valence-band top, the study from r²SCAN+rVV10's energies, in the same gap, has (+3/+1) at 0.48 eV; (+1/−2) at 1.20 eV; (−2/−3) at 1.51 eV. That study's energy at a charge of −2 isn't plain r²SCAN's, whose self-interaction tends to spread a carrier. The trapped hole's energy is taken from its orbital, as calculated in the same structure without that carrier.", "These further numbers aren't settled. By HSE06's own states, at +3, +2, +1, 0, −1, −2 and −3, (+3/+1) lies 0.51 eV above the valence-band top, the metastable (−2/−3) lies 1.11 eV above the valence-band top, (+1/−1) lies 1.30 eV above the valence-band top and (−1/−3) lies 1.46 eV above the valence-band top."]}, "run_times": {"this_property": ["Our DFT code, r²SCAN single point, 2 runs (12 atoms): 14 s (30 k-points) and 31 s (108 k-points) on 4 vCPUs (Intel Xeon).", "Our DFT code, r²SCAN single point with band energies, 2 runs (12 atoms, 30 k-points): 10 s (bands at 51 k-points) and 17 s (bands at 77 k-points) on 16 vCPUs (Intel Xeon).", "Our DFT code, r²SCAN single point with band energies, 2 runs (12 atoms): 23 s (4×4×4 k-mesh, bands at 4 k-points) and 28 s (30 k-points, bands at 36 k-points) on 4 vCPUs (Intel Xeon).", "Our DFT code, HSE06 single point with band energies (12 atoms, 30 k-points, bands at 3 k-points): 3.1 min on 16 vCPUs (Intel Xeon).", "Our DFT code, r²SCAN DFPT Γ-point phonons, permittivity and Born charges with their ground state (12 atoms, 48 k-points, 4×4×4 k-mesh for the field's response in a reduced basis, 288-point k-mesh for the sum of the electric susceptibility): 9.8 min on 16 vCPUs (Intel Xeon).", "pydefect, finite-size charge corrections, 64 runs: 1 to 3 s each on 4 vCPUs (AMD EPYC), summing to 92 s.", "Its runs, timed or not, include those on the perfect crystal, and the semilocal search for the defect's structures."]}}